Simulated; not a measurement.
{"formula": "BaSr2LaRh", "space_group": "P4/mmm", "property": "optical response and colour of a metal", "method": {"name": "r²SCAN", "program": "dft", "known_error": "In our tests on 21 metals, its reflectance near 633 nm missed the measured one by 4 percentage points in the median, but by 19 to 28 in copper, TiN and AuAl₂, and in an earlier test by 38 in VN."}, "notes": ["The spectrum is that of independent particles, without local fields or spin–orbit coupling. The free electrons' damping isn't calculated, but taken as 0.1 eV. The transitions between bands are smeared by 0.1 eV, and their lifetimes, which would smooth peaks and dips, are left out.", "A reflectance is a flat surface's at normal incidence, and the colour is that of its mirror reflection in daylight. They and ε are means over polarisations. The film is free-standing and has that mean ε, and the sunlight is AM1.5G. The sphere is far smaller than the wavelength, and a value for a range is a mean over photon energy. The dip is the lowest clear local minimum from 390 to 750 nm, and its place is only rough.", "These are the figures of the magnetic order that is given, and can change much with that order. The plasma energy and colour can be far off if the moments are false. r²SCAN misplaces the f levels of La, so the transitions from or to them are unreliable.", "The lowest plasmon is taken as the first energy at which ε₁ rises through zero with an ε₂ under 2, or under 5 if that zero is sharp. The strongest peak of energy loss can lie far higher."], "caution": "The crystal's structure or ground state is in some doubt; see the notes after the results.", "values": {"unscreened_plasma_energy_of_free_electrons_eV": 2.23, "polarisation_of_plasmon_and_onset": "across c", "lowest_plasmon_eV": 4.56, "interband_onset_eV": null, "width_of_clear_window_above_plasmon_eV": 0.0, "reflectance_percent": {"450 nm": 56, "550 nm": 50, "633 nm": 48, "650 nm": 48}, "permittivity_at_633_nm": {"ε1": -0.78, "ε2": 12}, "dip_in_reflectance": {"wavelength_nm": 630, "reflectance_percent": 48}, "interband_ε2": {"0.5 eV": 49, "0.75 eV": 33, "1 eV": 22, "1.25 eV": 17, "1.5 eV": 13, "2 eV": 12, "3 eV": 6.7, "5 eV": 2.4}, "plasmonic_quality_−ε1/ε2_at_633_nm": 0.07, "colour_CIELAB": {"L*": 76, "a*": 0, "b*": -5, "C*": 5}, "sunlight_absorbed_by_an_opaque_piece_percent": 46, "daylight_through_a_10_nm_film_percent": 37, "width_of_hyperbolic_range_eV": 0.0, "absorption_of_a_small_sphere_in_water_um2_per_um3": {"400 to 700 nm": 32, "700 to 1350 nm": 9.1}, "mean_interband_ε2_from_800_to_2500_nm": 25}, "structure": {"cell": {"a": 6.257, "c": 5.452}, "sites": [["Ba", "1a", 0, 0, 0], ["Sr", "2e", 0, 0.5, 0.5], ["La", "1c", 0.5, 0.5, 0], ["Rh", "1d", 0.5, 0.5, 0.5]], "relaxed_in": "r²SCAN", "starting_structure": "a calculated one from the Alexandria database"}, "ground_state": {"method": "r²SCAN", "program": "dft", "energy_above_hull_meV_per_atom": null, "magnetic_order": "ferromagnetic"}, "notes_on_the_results": {"notes": ["The free electrons' plasma energy is 2.23 eV (2.2 across c and 2.3 along c). The plasmon is given for light polarised across c, since no other principal axis has a lower one. With the transitions between bands, the lowest plasmon lies at 4.56 eV, where that polarisation's ε₁ rises through zero and ε₂, with the free electrons' part, is 1.6. By axis, the lowest plasmons are: 4.56 eV across c and none under 8 eV (a zero at 1.43 eV is too damped) along c.", "Up to 8 eV, the mean ε₂ of the transitions between bands has a local peak of 2.5 at 5.6 eV. For light polarised across c, the ε₂ of the transitions between bands is already over 1 at 0.3 eV, the lowest energy that is looked at, so no onset is given. It is over 1 at the plasmon, so no clear window, in which it would stay under 1, opens there.", "At 633 nm, by axis, ε is −2.6 + 11i across c and 2.8 + 13i along c. Depending on the polarisation, it reflects 49% across c and 44% along c, a contrast of 6 points by the unrounded values.", "Between 0.5 and 5 eV, a small sphere of it in water absorbs with its most prominent peak at 4.18 eV, where its cross-section for each volume is 112 μm² per μm³ and ε is −1.8 + 2.3i for the polarisation that absorbs most. The sphere's plasmon needs ε₁ near −3.5 and a small ε₂.", "From 1.43 eV to 2.68 eV, ε₁ is negative for one polarisation and positive for another, and that is the widest of several such stretches. But to count as hyperbolic it has to be larger in size than ε₂ in both, and no such range is 0.05 eV wide. Within that stretch it comes nearest at 2.28 eV, where ε is −4.2 + 9.7i across c and 4.1 + 14i along c.", "The remaining notes are on the crystal's structure and ground state.", "DFT often gives a metal weak moments that the real one lacks, so this one's may not be real."]}, "run_times": {"this_property": ["r²SCAN single point with independent-particle optics (5 atoms, 384 k-points, 96-point k-mesh for the optics, 118 bands, k·p interpolation between the k-points, spin-polarised): 86 s on 4 vCPUs (AMD EPYC)."]}}